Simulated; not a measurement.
{"series": "Ions by the loss of H from HfH₃₋ₙFₙ, in the gas", "what_changes": "the number of H ligands that F replaces, n", "about": "These values are gathered from the members' own records, and the series may have further members that aren't given here. A pair of members is compared in the methods that have both. The methods disagree on it if two put it in opposite orders, each by more than any stated margin, and it's otherwise too close to tell if one is within that margin. Signs are counted likewise. A percentage is null where the mean size is within the margin. Agreement between methods doesn't show that they're right.", "quantities": [{"quantity": "the threshold at 0 K of dissociative attachment, with the electron on what is lost, in eV", "methods_and_checks": ["A threshold is the least energy that an electron has to bring for the parts at rest, with no barrier or resonance calculated, and a negative one means that the step gives out energy. Single points in PySCF, in a triple-zeta basis with diffuse functions (quadruple zeta for CCSD(T)), on ωB97X-D3(BJ) structures, with a shared spin–orbit shift and, unless the value is vertical, zero-point energy. A member may never have been made. Each ion has the lowest form that any start reached. Other isomers weren't searched for, and may lie lower. Thresholds of attachment aren't checked against measurements."], "members": [{"member": "e⁻ + HfH3 → HfH2 + H⁻", "note": "In ωB97M-V, HfH2 is a mixture of spins (⟨S²⟩ is 0.32, against 0.00 for a pure singlet), and no energy is corrected for that.", "ωB97M-V": 2.38, "PBE0-D3(BJ)": 2.53, "r²SCAN-D4": 2.51, "B2GP-PLYP-D3(BJ)": 2.65, "CCSD(T)": 2.4}, {"member": "e⁻ + HfH2F → HfHF + H⁻", "note": "HfH2F keeps 1 imaginary mode, of up to 115i cm⁻¹, which pushing the atoms that way didn't remove. In ωB97M-V, HfHF is a mixture of spins (⟨S²⟩ is 0.15, against 0.00 for a pure singlet), and no energy is corrected for that.", "ωB97M-V": 2.4, "PBE0-D3(BJ)": 2.58, "r²SCAN-D4": 2.57, "B2GP-PLYP-D3(BJ)": 2.69, "CCSD(T)": 2.4}, {"member": "e⁻ + HfHF2 → HfF2 + H⁻", "ωB97M-V": 2.13, "PBE0-D3(BJ)": 2.46, "r²SCAN-D4": 2.45, "B2GP-PLYP-D3(BJ)": 2.38, "CCSD(T)": 2.08}], "agreement": {"margin": 0.05, "all methods": {"on_each_member's_sign": {"agree": 3, "disagree": 0}, "on_each_pair's_order": {"agree": 2, "disagree": 0, "too_close_to_tell": 1}}, "PBE0-D3(BJ) against ωB97M-V": {"on_each_member's_sign": {"agree": 3, "disagree": 0}, "on_each_pair's_order": {"agree": 2, "disagree": 0, "too_close_to_tell": 1}, "mean_difference": 0.22, "mean_absolute_difference_as_percent_of_the_mean_size": 9.6, "mean_absolute_difference_in_changes_between_members_as_percent_of_their_mean_size": 66.7}, "r²SCAN-D4 against ωB97M-V": {"on_each_member's_sign": {"agree": 3, "disagree": 0}, "on_each_pair's_order": {"agree": 2, "disagree": 0, "too_close_to_tell": 1}, "mean_difference": 0.207, "mean_absolute_difference_as_percent_of_the_mean_size": 9.0, "mean_absolute_difference_in_changes_between_members_as_percent_of_their_mean_size": 70.4}, "B2GP-PLYP-D3(BJ) against ωB97M-V": {"on_each_member's_sign": {"agree": 3, "disagree": 0}, "on_each_pair's_order": {"agree": 2, "disagree": 0, "too_close_to_tell": 1}, "mean_difference": 0.27, "mean_absolute_difference_as_percent_of_the_mean_size": 11.7, "mean_absolute_difference_in_changes_between_members_as_percent_of_their_mean_size": 14.8}, "CCSD(T) against ωB97M-V": {"on_each_member's_sign": {"agree": 3, "disagree": 0}, "on_each_pair's_order": {"agree": 2, "disagree": 0, "too_close_to_tell": 1}, "mean_difference": -0.01, "mean_absolute_difference_as_percent_of_the_mean_size": 1.0, "mean_absolute_difference_in_changes_between_members_as_percent_of_their_mean_size": 25.9}}}, {"quantity": "the threshold at 0 K of dissociative ionisation, in eV", "methods_and_checks": ["A threshold is the least energy that an electron has to bring for the parts at rest, with no barrier or resonance calculated, and a negative one means that the step gives out energy. Single points in PySCF, in a triple-zeta basis with diffuse functions (quadruple zeta for CCSD(T)), on ωB97X-D3(BJ) structures, with a shared spin–orbit shift and, unless the value is vertical, zero-point energy. A member may never have been made. Each ion has the lowest form that any start reached. Other isomers weren't searched for, and may lie lower. The check that follows covers only the members that are marked as within it. On 16 measured thresholds of dissociative ionisation (of halomethanes, three hydrides and three carbonyls), ωB97M-V is off by a mean of 0.25 eV (2.1%), which passes the limit of 3% that was set beforehand, as do its trends."], "members": [{"member": "e⁻ + HfH3 → HfH2⁺ + H + 2 e⁻", "ωB97M-V": 10.21, "PBE0-D3(BJ)": 10.14, "r²SCAN-D4": 10.27, "B2GP-PLYP-D3(BJ)": 10.12, "CCSD(T)": 10.21}, {"member": "e⁻ + HfH2F → HfHF⁺ + H + 2 e⁻", "note": "HfH2F keeps 1 imaginary mode, of up to 115i cm⁻¹, which pushing the atoms that way didn't remove.", "ωB97M-V": 10.38, "PBE0-D3(BJ)": 10.28, "r²SCAN-D4": 10.36, "B2GP-PLYP-D3(BJ)": 10.29, "CCSD(T)": 10.37}, {"member": "e⁻ + HfHF2 → HfF2⁺ + H + 2 e⁻", "ωB97M-V": 10.67, "PBE0-D3(BJ)": 10.56, "r²SCAN-D4": 10.62, "B2GP-PLYP-D3(BJ)": 10.57, "CCSD(T)": 10.66}], "agreement": {"margin": 0.05, "all methods": {"on_each_member's_sign": {"agree": 3, "disagree": 0}, "on_each_pair's_order": {"agree": 3, "disagree": 0}}, "PBE0-D3(BJ) against ωB97M-V": {"on_each_member's_sign": {"agree": 3, "disagree": 0}, "on_each_pair's_order": {"agree": 3, "disagree": 0}, "mean_difference": -0.0933, "mean_absolute_difference_as_percent_of_the_mean_size": 0.9, "mean_absolute_difference_in_changes_between_members_as_percent_of_their_mean_size": 8.7}, "r²SCAN-D4 against ωB97M-V": {"on_each_member's_sign": {"agree": 3, "disagree": 0}, "on_each_pair's_order": {"agree": 3, "disagree": 0}, "mean_difference": -0.00333, "mean_absolute_difference_as_percent_of_the_mean_size": 0.4, "mean_absolute_difference_in_changes_between_members_as_percent_of_their_mean_size": 23.9}, "B2GP-PLYP-D3(BJ) against ωB97M-V": {"on_each_member's_sign": {"agree": 3, "disagree": 0}, "on_each_pair's_order": {"agree": 3, "disagree": 0}, "mean_difference": -0.0933, "mean_absolute_difference_as_percent_of_the_mean_size": 0.9, "mean_absolute_difference_in_changes_between_members_as_percent_of_their_mean_size": 2.2}, "CCSD(T) against ωB97M-V": {"on_each_member's_sign": {"agree": 3, "disagree": 0}, "on_each_pair's_order": {"agree": 3, "disagree": 0}, "mean_difference": -0.00667, "mean_absolute_difference_as_percent_of_the_mean_size": 0.1, "mean_absolute_difference_in_changes_between_members_as_percent_of_their_mean_size": 2.2}}}, {"quantity": "the threshold at 0 K of dissociative attachment, with the electron on what remains, in eV", "methods_and_checks": ["A threshold is the least energy that an electron has to bring for the parts at rest, with no barrier or resonance calculated, and a negative one means that the step gives out energy. Single points in PySCF, in a triple-zeta basis with diffuse functions (quadruple zeta for CCSD(T)), on ωB97X-D3(BJ) structures, with a shared spin–orbit shift and, unless the value is vertical, zero-point energy. A member may never have been made. Each ion has the lowest form that any start reached. Other isomers weren't searched for, and may lie lower. Thresholds of attachment aren't checked against measurements."], "members": [{"member": "e⁻ + HfH3 → HfH2⁻ + H", "note": "In the reference determinant of B2GP-PLYP-D3(BJ), HfH2⁻ is a mixture of spins (⟨S²⟩ is 1.10, against 0.75 for a pure doublet), which makes B2GP-PLYP-D3(BJ) less sure.", "ωB97M-V": 2.61, "PBE0-D3(BJ)": 2.53, "r²SCAN-D4": 2.57, "B2GP-PLYP-D3(BJ)": 2.65, "CCSD(T)": 2.45}, {"member": "e⁻ + HfH2F → HfHF⁻ + H", "note": "HfH2F keeps 1 imaginary mode, of up to 115i cm⁻¹, which pushing the atoms that way didn't remove.", "ωB97M-V": 2.5, "PBE0-D3(BJ)": 2.45, "r²SCAN-D4": 2.55, "B2GP-PLYP-D3(BJ)": 2.51, "CCSD(T)": 2.39}, {"member": "e⁻ + HfHF2 → HfF2⁻ + H", "ωB97M-V": 2.1, "PBE0-D3(BJ)": 2.13, "r²SCAN-D4": 2.28, "B2GP-PLYP-D3(BJ)": 2.06, "CCSD(T)": 2.03}], "agreement": {"margin": 0.05, "all methods": {"on_each_member's_sign": {"agree": 3, "disagree": 0}, "on_each_pair's_order": {"agree": 2, "disagree": 0, "too_close_to_tell": 1}}, "PBE0-D3(BJ) against ωB97M-V": {"on_each_member's_sign": {"agree": 3, "disagree": 0}, "on_each_pair's_order": {"agree": 3, "disagree": 0}, "mean_difference": -0.0333, "mean_absolute_difference_as_percent_of_the_mean_size": 2.2, "mean_absolute_difference_in_changes_between_members_as_percent_of_their_mean_size": 21.6}, "r²SCAN-D4 against ωB97M-V": {"on_each_member's_sign": {"agree": 3, "disagree": 0}, "on_each_pair's_order": {"agree": 2, "disagree": 0, "too_close_to_tell": 1}, "mean_difference": 0.0633, "mean_absolute_difference_as_percent_of_the_mean_size": 3.7, "mean_absolute_difference_in_changes_between_members_as_percent_of_their_mean_size": 43.1}, "B2GP-PLYP-D3(BJ) against ωB97M-V": {"on_each_member's_sign": {"agree": 3, "disagree": 0}, "on_each_pair's_order": {"agree": 3, "disagree": 0}, "mean_difference": 0.00333, "mean_absolute_difference_as_percent_of_the_mean_size": 1.2, "mean_absolute_difference_in_changes_between_members_as_percent_of_their_mean_size": 15.7}, "CCSD(T) against ωB97M-V": {"on_each_member's_sign": {"agree": 3, "disagree": 0}, "on_each_pair's_order": {"agree": 3, "disagree": 0}, "mean_difference": -0.113, "mean_absolute_difference_as_percent_of_the_mean_size": 4.7, "mean_absolute_difference_in_changes_between_members_as_percent_of_their_mean_size": 17.6}}}]}